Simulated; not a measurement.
{"formula": "Cs2Y2UTe6", "space_group": "C2/m", "property": "effective masses", "method": {"name": "r²SCAN+rVV10 without spin–orbit coupling or phonons, as the bare bands' conductivity masses, averaged over each edge's carriers at 300 K", "program": "The DFT code and BoltzTraP2 26.3.1"}, "notes": ["A carrier's mass is the harmonic mean over directions.", "The distance to the next band is the least at one k-point, among the states within 0.1 eV of the edge.", "The masses are averaged over magnetic domains.", "The moments are held in their order, which a real crystal may have lost at 300 K. Another order, even of nearly the same energy, can halve or double a heavy mass.", "Values are capped at 50 mₑ. A heavier mass is only rough, and the interpolation's noise can make it far too light.", "In reality an actinide's 5f bands are much changed by spin–orbit coupling and by correlation, which are left out, so the figures for any edge that is made of them are only a rough guide.", "The remaining notes are on the crystal's structure and ground state.", "A partly filled 5f shell has several states in r²SCAN, and a calculation can end in one that is up to 0.1 eV per atom above the lowest, with another gap and another ranking of the magnetic orders.", "The ground state's moments on uranium are the spins alone, without the orbital moments that spin–orbit coupling brings. The real moments on uranium, and their order, may be quite different, or they may vanish.", "With moments on an open 5f shell, the gap in r²SCAN+rVV10 was typically one to two thirds of HSE06's in our tests, both without spin–orbit coupling, which may narrow them.", "With spin–orbit coupling a gap in r²SCAN+rVV10 is usually too narrow, so it needn't be nearer the real one than the gap without.", "r²SCAN+rVV10 can choose the wrong magnetic order, or give one to a crystal that really has none."], "caution": "Some of these results are doubtful; see the notes after them.", "values": {"electron_mass_mₑ": 5.2, "electron_masses_by_direction_mₑ": {"along a": 3.2, "along b": 3.9, "normal to the ab plane": "over 50"}, "electron_density_of_states_mass_mₑ": 6.3, "effective_density_of_conduction_states_at_300_K_per_cm3": 3.9e+20, "distance_to_the_next_conduction_band_of_its_spin_eV": 0.01, "hole_mass_mₑ": 9.6, "hole_masses_by_direction_mₑ": {"along b": 5.5, "at 7° from a": 9.8, "at 7° from the normal to the ab plane": 33}, "hole_density_of_states_mass_mₑ": 9.6, "effective_density_of_valence_states_at_300_K_per_cm3": 7.5e+20, "distance_to_the_next_valence_band_of_its_spin_eV": 0.0}, "structure": {"cell": {"a": 7.636, "b": 13.242, "c": 9.448, "beta": 105.78}, "sites": [["Cs", "4g", 0, 0.1668, 0], ["Y", "4h", 0, 0.3324, 0.5], ["U", "2c", 0, 0, 0.5], ["Te", "4i", 0.2692, 0, 0.309], ["Te", "8j", 0.2318, 0.1645, 0.6922]], "relaxed_in": "r²SCAN+rVV10", "starting_structure": "a calculated one from the Alexandria database"}, "ground_state": {"method": "r²SCAN+rVV10", "program": "dft", "energy_above_hull_meV_per_atom": 25, "magnetic_order": "antiferromagnetic"}, "notes_on_the_results": {"notes": ["Electrons: 3.20 mₑ along a, 3.88 along b and 280 normal to the ab plane, with a harmonic mean of 5.23. Their density-of-states mass, with all bands and valleys, is 6.27 mₑ. At the edge's own wavevector, the next band of its spin lies 0.05 eV higher. Among the states within 0.1 eV of the edge, that vertical distance falls to about 0.01 eV.", "HSE06 puts a band edge in another valley, so the masses may differ from these.", "The gap of these bands, 0.78 eV, is well under HSE06's, 1.73, so their edges may be other states than the real ones, or have other shapes.", "The magnetic cell is twice as large as the crystal's primitive cell. That folds the bands, so the next band can be the same one, brought from another wavevector.", "The remaining notes are on the crystal's structure and ground state.", "The ground state's band edges weren't searched for again with spin–orbit coupling, so its gap with that may be too wide."], "on_the_method": {"known_error": "We have no test on magnets or on bands as narrow as its electrons' and holes', whose masses depend strongly on the functional, and whose real carriers often hop as small polarons."}}, "run_times": {"this_property": ["r²SCAN+rVV10 single point with band energies, 6 runs (22 atoms, 48 k-points, spin-polarised): from 1.9 min (bands at 1 k-point) to 8.9 min (bands at 250 k-points) on 16 vCPUs, summing to 27 min.", "BoltzTraP2, band interpolation and Boltzmann transport (22 atoms, 12 bands, 317 irreducible k-points): 4 s on 4 vCPUs (AMD EPYC).", "Together these used 7.2 vCPU-hours."]}}